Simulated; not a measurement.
{"formula": "SnCl4·8H2O", "space_group": "C2/c", "property": "electric field gradients and quadrupole couplings", "method": {"name": "r²SCAN+rVV10", "program": "dft", "known_error": "In our tests on 74 crystals, 83 quadrupole couplings of various elements lay typically 10% from the measured ones, and within 25% four times in five, though small ones can be far off."}, "notes": ["The gradients are for atoms at rest. Vzz is the tensor's principal value of largest size. A coupling is the size of eQVzz/h, for the isotope's tabulated quadrupole moment Q (Stone, IAEA, INDC(NDS)-0833, 2021). A site's number counts its element's sites in the structure's order.", "Spin–orbit coupling is left out, which can move the gradients at and beside Sn. In our tests it moved some heavy elements' by next to nothing, and Bi's in Bi₂Se₃ by over half.", "Our tests had no ²H. Where water or a CH₃, NH₃ or NH₄ group turns, a measured coupling is an average, and can be far smaller.", "The remaining notes are on the crystal's structure and ground state.", "In a crystal of molecules, the gap in r²SCAN+rVV10 was typically 35 to 45% narrower than by G₀W₀ in our tests."], "caution": "Some of these results are doubtful; see the notes after them.", "structure": {"cell": {"a": 15.403, "b": 7.899, "c": 12.251, "beta": 120.65}, "sites": [["Sn", "4e", 0, 0.1258, 0.25], ["O", "8f", 0.0033, 0.0635, 0.6311], ["O", "8f", 0.1114, 0.3249, 0.9169], ["O", "8f", 0.173, 0.1145, 0.645], ["O", "8f", 0.2497, 0.3055, 0.8484], ["H", "8f", 0.0378, 0.169, 0.8828], ["H", "8f", 0.0681, 0.0886, 0.632], ["H", "8f", 0.0805, 0.436, 0.9041], ["H", "8f", 0.1579, 0.3277, 0.8831], ["H", "8f", 0.174, 0.1677, 0.5744], ["H", "8f", 0.2103, 0.1901, 0.7201], ["H", "8f", 0.1964, 0.2516, 0.0764], ["H", "8f", 0.2228, 0.0831, 0.1552], ["Cl", "8f", 0.0147, 0.3358, 0.116], ["Cl", "8f", 0.1805, 0.0963, 0.3822]], "relaxed_in": "r²SCAN+rVV10", "starting_structure": "a measured one from the Crystallography Open Database"}, "values": {"sites": {"Sn": {"Vzz_1e21_V_per_m2": -2.79, "asymmetry": 0.57}, "O1": {"Vzz_1e21_V_per_m2": -13.1, "asymmetry": 0.31, "isotope": "17O", "quadrupole_coupling_size_MHz": 8.13, "highest_NQR_line_MHz": 2.4}, "O2": {"Vzz_1e21_V_per_m2": -12.7, "asymmetry": 0.83, "isotope": "17O", "quadrupole_coupling_size_MHz": 7.87, "highest_NQR_line_MHz": 2.14}, "O3": {"Vzz_1e21_V_per_m2": -11.9, "asymmetry": 0.93, "isotope": "17O", "quadrupole_coupling_size_MHz": 7.39, "highest_NQR_line_MHz": 1.98}, "O4": {"Vzz_1e21_V_per_m2": -11.6, "asymmetry": 0.89, "isotope": "17O", "quadrupole_coupling_size_MHz": 7.19, "highest_NQR_line_MHz": 1.93}, "H1": {"Vzz_1e21_V_per_m2": 2.43, "asymmetry": 0.19, "isotope": "2H", "quadrupole_coupling_size_MHz": 0.168, "highest_NQR_line_MHz": 0.134}, "H2": {"Vzz_1e21_V_per_m2": 2.27, "asymmetry": 0.17, "isotope": "2H", "quadrupole_coupling_size_MHz": 0.157, "highest_NQR_line_MHz": 0.124}, "H3": {"Vzz_1e21_V_per_m2": 3.9, "asymmetry": 0.1, "isotope": "2H", "quadrupole_coupling_size_MHz": 0.269, "highest_NQR_line_MHz": 0.209}, "H4": {"Vzz_1e21_V_per_m2": 2.89, "asymmetry": 0.14, "isotope": "2H", "quadrupole_coupling_size_MHz": 0.199, "highest_NQR_line_MHz": 0.157}, "H5": {"Vzz_1e21_V_per_m2": 4.07, "asymmetry": 0.09, "isotope": "2H", "quadrupole_coupling_size_MHz": 0.281, "highest_NQR_line_MHz": 0.217}, "H6": {"Vzz_1e21_V_per_m2": 2.76, "asymmetry": 0.14, "isotope": "2H", "quadrupole_coupling_size_MHz": 0.191, "highest_NQR_line_MHz": 0.15}, "H7": {"Vzz_1e21_V_per_m2": 3.4, "asymmetry": 0.1, "isotope": "2H", "quadrupole_coupling_size_MHz": 0.235, "highest_NQR_line_MHz": 0.182}, "H8": {"Vzz_1e21_V_per_m2": 3.15, "asymmetry": 0.12, "isotope": "2H", "quadrupole_coupling_size_MHz": 0.218, "highest_NQR_line_MHz": 0.17}, "Cl1": {"Vzz_1e21_V_per_m2": 17.4, "asymmetry": 0.14, "Vzz_axis": "towards a neighbouring Sn", "isotope": "35Cl", "quadrupole_coupling_size_MHz": 34.4, "highest_NQR_line_MHz": 17.2}, "Cl2": {"Vzz_1e21_V_per_m2": 17.8, "asymmetry": 0.08, "Vzz_axis": "towards a neighbouring Sn", "isotope": "35Cl", "quadrupole_coupling_size_MHz": 35.2, "highest_NQR_line_MHz": 17.6}}}, "ground_state": {"method": "r²SCAN+rVV10", "program": "dft", "energy_above_hull_meV_per_atom": 0, "magnetic_order": "none"}, "notes_on_the_results": {"notes": ["By Löwdin's projections, Cl1's p orbital along the axis of Vzz holds 1.62 electrons, and the two across it 1.93 each on average; Cl2's p orbital along the axis of Vzz holds 1.63 electrons, and the two across it 1.94 each on average. These counts move charge from anions to cations, so they compare only between sites with like neighbours, and to about 0.03 electron. In our tests such counts followed large changes of a gradient, but not always those of about 10%.", "Where the asymmetry is near 1, Vzz's sign and axis say little.", "The remaining notes are on the crystal's structure and ground state.", "Its volume ends 7% smaller than in the measured structure from which it began. The calculation leaves out thermal and zero-point expansion."]}, "run_times": {"this_property": ["r²SCAN+rVV10 single point with electric field gradients (58 atoms, 60 k-points): 21 s on 16 vCPUs (AMD EPYC).", "r²SCAN+rVV10 single point (58 atoms, 60 k-points): 27 s on 16 vCPUs (AMD EPYC).", "Together these used 13 vCPU-minutes."]}}